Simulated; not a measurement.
{"formula": "MgMnCr2Se6", "space_group": "R3", "property": "electric field gradients and quadrupole couplings", "method": {"name": "r²SCAN", "program": "dft", "known_error": "In our tests on 74 crystals, none a known magnet or with a U, 83 quadrupole couplings lay typically 10% from the measured ones, but small ones can be far off, and in four salts with nearly degenerate d orbitals Fe's Mössbauer splittings were mostly 1.6 to 3 times too large."}, "notes": ["The gradients are for atoms at rest. Vzz is the tensor's principal value of largest size. A coupling is the size of eQVzz/h, for the isotope's tabulated quadrupole moment Q (Stone, IAEA, INDC(NDS)-0833, 2021). A site's number counts its element's sites in the structure's order.", "The gradients are those of the magnetic state, whose order, uneven filling of the orbitals or slight distortion can give a site a gradient or an asymmetry that the structure's symmetry forbids. Where it makes a site's atoms differ, the largest is given. An NQR line leaves out the hyperfine field of that order, which would split it.", "The remaining notes are on the crystal's structure and ground state.", "r²SCAN can give a metal moments that are too large, or that the real one lacks, and can choose the wrong order."], "caution": "Some of these results are doubtful; see the notes after them.", "values": {"sites": {"Mg": {"Vzz_1e21_V_per_m2": 0.28, "asymmetry": 0.0, "isotope": "25Mg", "quadrupole_coupling_size_MHz": 1.37, "highest_NQR_line_MHz": 0.411}, "Mn": {"Vzz_1e21_V_per_m2": -0.03}, "Cr1": {"Vzz_1e21_V_per_m2": 0.13, "asymmetry": 0.0, "isotope": "53Cr", "quadrupole_coupling_size_MHz": 0.489, "highest_NQR_line_MHz": 0.245}, "Cr2": {"Vzz_1e21_V_per_m2": 0.16, "asymmetry": 0.0, "isotope": "53Cr", "quadrupole_coupling_size_MHz": 0.571, "highest_NQR_line_MHz": 0.286}, "Se1": {"Vzz_1e21_V_per_m2": -13.5, "asymmetry": 0.35}, "Se2": {"Vzz_1e21_V_per_m2": -16.2, "asymmetry": 0.59}}}, "structure": {"cell": {"a": 6.44, "c": 17.253}, "sites": [["Mg", "3a", 0, 0, 0], ["Mn", "3a", 0, 0, 0.4903], ["Cr", "3a", 0, 0, 0.3007], ["Cr", "3a", 0, 0, 0.8065], ["Se", "9b", 0.0178, 0.6706, 0.5628], ["Se", "9b", 0.0213, 0.3743, 0.0656]], "relaxed_in": "r²SCAN", "starting_structure": "a calculated one from the Alexandria database"}, "ground_state": {"method": "r²SCAN", "program": "dft", "energy_above_hull_meV_per_atom": 88, "magnetic_order": "ferromagnetic"}, "notes_on_the_results": {"notes": ["By Löwdin's projections, Mn's d orbitals hold 5.39 electrons, and dxy + dx²−y² − (dxz + dyz)/2 − dz² is −0.02, with z along the axis of Vzz. These counts move charge from anions to cations, so they compare only between sites with like neighbours, and to about 0.03 electron. A positive imbalance makes Vzz more positive, but uneven p orbitals, which aren't counted, often outweigh it.", "At Mg, Cr1, Cr2, Se1 and Se2, a coarser mesh of k-points may change the gradient by up to a quarter, or by 0.04 × 10²¹ V/m² where it is small.", "At Mn the asymmetry comes out as 0.00, with Vzz along c, and 55Mn's coupling and highest NQR line as 0.222 and 0.067 MHz. Only Vzz is given as a value, and it shows only that the gradient is near zero, since in a metal so small a one may be mostly the k-mesh's noise.", "The remaining notes are on the crystal's structure and ground state.", "The ground state's bands, in r²SCAN, touch or overlap only slightly, and that functional can close a real gap."]}, "run_times": {"this_property": ["r²SCAN single point with electric field gradients, 2 runs (10 atoms, spin-polarised): 87 s (10×10×10 k-mesh) and 3.1 min (13×13×13 k-mesh) on 16 vCPUs (AMD EPYC).", "r²SCAN single point (10 atoms, 448 k-points, spin-polarised): 57 s on 16 vCPUs (AMD EPYC).", "Together these used 89 vCPU-minutes."]}}